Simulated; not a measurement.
{"formula": "GaAl3P4", "space_group": "P-43m", "property": "point defect", "of": {"defect": "P on Ga's site"}, "method": {"name": "r²SCAN supercell at one k-point, searched from several starting structures in PBEsol, corrected for its size, and set against HSE06's band edges, with the energies of the states that are stable or nearly so from a larger supercell of 96 atoms", "program": "VASP 6.6.1, with our DFT code for the band edges and the permittivity, and pydefect 0.10.1 for the correction", "known_error": "This sort of defect wasn't checked systematically, but donors' levels deeper than 0.1 eV were 0.4 eV from measured ones on average, and anion vacancies' 0.6 eV; formation energies were 0.5 eV off for Schottky and Frenkel pairs, nearly all in halides, and a like calculation of neutral oxygen vacancies was 0.8 eV off; those tests had no larger supercell."}, "notes": ["Only the nearest neighbours are listed, so longer bonds may be left out.", "The remaining notes are on the crystal's structure and ground state.", "The gap in r²SCAN is typically 20 to 30% too narrow, by our tests."], "values": {"host_band_gap_eV": 2.31, "stable_charges": [2, 1, 0, -1], "transition_levels": [{"charges": "+2/+1", "above_valence_band_eV": 1.14, "below_conduction_band_eV": 1.18}, {"charges": "+1/0", "above_valence_band_eV": 1.54, "below_conduction_band_eV": 0.78}, {"charges": "0/-1", "above_valence_band_eV": 2.14, "below_conduction_band_eV": 0.18}], "formation_energy_with_fermi_level_at_valence_band_top_eV": {"+2": -0.67, "+1": 0.46, "0": 2.0, "-1": 4.14, "-2": 6.78}, "formation_energy_with_fermi_level_in_mid_gap_eV": 1.62, "growth_for_these_energies": {"favours_the_defect": "most", "chemical_potentials_from_elements_at_0_K_eV": {"P": 0.0, "Ga": -1.05}, "in_equilibrium_with": ["elemental P", "solid AlP from the Materials Project"]}, "opposite_growth": {"chemical_potentials_from_elements_at_0_K_eV": {"P": -1.05, "Ga": 0.0}, "in_equilibrium_with": ["elemental Ga", "solid AlP from the Materials Project"], "adds_to_formation_energy_eV": 2.1}, "unpaired_electrons": {"+2": 0, "+1": 1, "0": 0, "-1": 1}, "capture_of_a_carrier": {"charge_before": 2, "captures": "electron", "zero_phonon_line_eV": 1.18, "relaxation_energy_eV": 0.25, "mean_phonon_energy_meV": 39, "huang_rhys_factor": 6.3, "classical_barrier_to_nonradiative_capture_eV": 0.88, "emission_peak_if_radiative_eV": 0.93, "emission_width_at_300_K_eV": 0.29}}, "structure": {"cell": {"a": 5.474}, "sites": [["Ga", "1a", 0, 0, 0], ["Al", "3c", 0, 0.5, 0.5], ["P", "4e", 0.2502, 0.2502, 0.2502]], "relaxed_in": "r²SCAN", "starting_structure": "an ordered model of a disordered alloy, made by putting other elements into a structure from the Materials Project or the Crystallography Open Database and relaxing it with the learned potential PET-OMat"}, "ground_state": {"method": "r²SCAN", "program": "our DFT code", "energy_above_hull_meV_per_atom": 3, "magnetic_order": "none"}, "notes_on_the_results": {"notes": ["Charges from +2 to −2 were calculated, in a supercell of 48 atoms whose images lie 9.5 Å apart. There, at one mean-value k-point, away from Γ, VASP relaxed 15 defect structures with PBEsol, and then, with r²SCAN, the best at each charge that the defect held. A relaxation stops, often at its first step in the second functional, once it is predicted to gain under 4 meV more in the first or 8 meV in the second, and that gain is counted. One that runs out of steps may have up to 50 meV left. The size correction (after Kumagai and Oba) uses a static permittivity of 10.0.", "Aligned by the mean electrostatic potential, HSE06's valence-band top lies 0.30 eV below r²SCAN's, and its conduction-band bottom 0.07 eV above r²SCAN's, whose gap is 1.94 eV with the supercell's settings. Unless it is said below, a deep level stays put while those edges move, so its depth changes by that edge's shift.", "With r²SCAN, VASP also relaxed the states that are stable or nearly so in a larger supercell, of 96 atoms whose images lie 13.4 Å apart, and corrected them likewise. That changed their energies by +0.03 eV at +2, −0.02 eV at +1, −0.06 eV at 0, −0.04 eV at −1 and 0.00 eV at −2. The results include those changes, while the structures, the relaxation that follows a capture and any other state's energy are the first cell's. Counting from the valence-band top, the first cell alone gave (+2/+1) at 1.19 eV; (+1/0) at 1.58 eV; (0/−1) at 2.12 eV.", "At a charge of +2, it has 4 P at 2.24 Å, where Ga had 4 P at 2.37 Å. At a charge of +1, with one unpaired electron and 78% of the atoms' spin on five P, it has 4 P at 2.33 Å, where Ga had 4 P at 2.37 Å. At a charge of 0, it has 4 P at 2.39 to 2.43 Å, where Ga had 4 P at 2.37 Å. At a charge of −1, with one unpaired electron and 53% of the atoms' spin on two P, it has 3 P at 2.28 to 2.34 Å, where Ga had 4 P at 2.37 Å, and lies 1.0 Å off the site.", "These energies put the crystal 3 meV per atom above its competing phases of other formulas, which is within the functional's error, so it is taken as level with them, which narrows the chemical potentials' range or fixes them.", "At a charge of +2 the defect can capture an electron from the conduction-band bottom, which frees 1.18 eV. The atoms then move, by 1.4 amu^½ Å in mass-weighted distance, and give 0.25 eV to phonons, so the emission peaks at 0.93 eV. Of that relaxation, 0.05 eV is the correction for the cell's size, mostly for the ions' polarisation beyond it. The motion and its forces are only those within the cell. By the forces that set off that motion, the phonons' mean energy is 39 meV, and so the Huang–Rhys factor is 6.3. That makes the band 0.23 eV wide at half its height in the cold, and 0.29 eV at 300 K. The two states' parabolas cross 0.88 eV up, which is the classical barrier to capture without light. Any error in HSE06's gap passes into these energies. Stiff modes rule the phonons' mean energy, so the Huang–Rhys factor is a lower bound. In our tests in GaN, this method's emission peaks were 0.15 to 0.9 eV too low.", "With the Fermi level less than 0.34 eV above the valence-band top its energy is below zero, so it would form until it had pushed the Fermi level back."]}, "run_times": {"this_property": ["Our DFT code, r²SCAN single point (8 atoms, 54 k-points): 3 s on 4 vCPUs (AMD EPYC 9R45).", "Our DFT code, HSE06 single point with band energies (8 atoms, 54 k-points, bands at 1 k-point): 11 s on 16 vCPUs (AMD EPYC).", "Our DFT code, r²SCAN single point with band energies (8 atoms, 108 k-points, bands at 4 k-points): 4 s on 4 vCPUs (AMD EPYC).", "Our DFT code, r²SCAN DFPT Γ-point phonons, permittivity and Born charges with their ground state (8 atoms, 5×5×5 k-mesh, 5×5×5 k-mesh for the density and further k-points of its own for the field's response): 39 s on 4 vCPUs (Intel Xeon 6975P-C).", "pydefect, finite-size charge corrections, 20 runs: 1 to 2 s each on 4 vCPUs (AMD EPYC), summing to 38 s.", "Its runs, timed or not, include those on the perfect crystal, and any on an element, but not those behind its hull of competing phases."]}}